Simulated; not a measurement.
{"formula": "BaMo2O5(SeO3)2", "space_group": "Cmc2_1", "property": "refractive index and optical absorption", "method": {"name": "r²SCAN by independent particles, moved to HSE06's gap, without excitons, local fields, phonons or spin–orbit coupling", "program": "dft", "known_error": "In our tests on 54 crystals with direct gaps over 1.2 eV, it missed the refractive index measured below the gap by 3% on average, while Abbe numbers were about a quarter too high, and absorption near the edge was often only half the measured."}, "notes": ["The onsets share the error of HSE06's gap. In our tests on 25 oxides of early transition metals to which it gave 2 to 4 eV, HSE06 missed the measured gap, mostly an edge of absorption, by 0.4 eV on average, and was usually too wide.", "Coordinates of k are in the reciprocal axes of the conventional cell.", "The remaining notes are on the crystal's structure and ground state.", "The gap in r²SCAN is typically 20 to 30% too narrow, by our tests."], "values": {"refractive_index_at_long_wavelengths": 1.99, "electronic_permittivity": 3.97, "refractive_index_at_589_nm": 2.05, "refractive_index_at_589_nm_by_polarisation": {"along a": 2.04, "along b": 2.03, "along c": 2.08}, "birefringence_at_long_wavelengths": 0.037, "birefringence_at_589_nm": 0.042, "abbe_number": 23, "onset_of_direct_absorption_at_1_per_μm_eV": 4.04, "onset_above_band_gap_eV": 0.16, "onset_of_direct_absorption_at_10_per_μm_eV": 4.33, "direct_absorption_at_589_nm_per_μm": 0, "efficiency_of_an_ideal_solar_cell_0.5_μm_thick_by_direct_absorption_percent": 0.0}, "structure": {"cell": {"a": 15.847, "b": 7.99, "c": 7.847}, "sites": [["Ba", "4a", 0, 0.2281, 0], ["Mo", "8b", 0.1082, 0.2661, 0.4886], ["Se", "8b", 0.2087, 0.0849, 0.1384], ["O", "4a", 0, 0.184, 0.4106], ["O", "8b", 0.0897, 0.2422, 0.7026], ["O", "8b", 0.0915, 0.4757, 0.4582], ["O", "8b", 0.1409, 0.2263, 0.2258], ["O", "8b", 0.1424, 0.0066, 0.9886], ["O", "8b", 0.2354, 0.2784, 0.5095]], "relaxed_in": "r²SCAN", "starting_structure": "a calculated one from the Materials Project"}, "ground_state": {"method": "r²SCAN", "program": "dft", "energy_above_hull_meV_per_atom": 0, "magnetic_order": "none"}, "notes_on_the_results": {"notes": ["Every transition is moved up by 1.07 eV, which makes the least direct gap 3.93 eV, as in HSE06. The band gap in HSE06 is 3.88 eV, and without phonons nothing is absorbed between the two.", "The transition across r²SCAN's least direct gap, at a point near k = (1, 0.08, 0), is weak: its Kane energy 2|p|²/m is 0.02 eV, as a mean over polarisations (0.00 along a, 0.04 along b and 0.04 along c). That is summed over the 2 transitions within about 0.03 eV of the lowest. The first transition at that point whose mean Kane energy is 1 eV or more lies 1.75 eV higher.", "Some polarisation reaches 1 per μm at 3.99 eV, and at 4.11 eV all of them do, a spread of 0.12 eV. By axis, it is first reached at 4.11 eV along a, 4.03 eV along b and 3.99 eV along c.", "Up to 11 eV, the mean ε₂, smoothed, has peaks of 1.2 at 4.4 eV, 5.9 at 6.1 eV, 3.4 at 7.3 eV and 4.1 at 9.0 eV."]}, "run_times": {"this_property": ["HSE06 single point with band energies (32 atoms, 3×3×3 k-mesh, bands at 2 k-points): 80 s on 16 vCPUs (AMD EPYC).", "r²SCAN single point with independent-particle optics, 2 runs (32 atoms, 36 k-points): 63 s (1 k-point for the optics, 82 empty bands) and 18 min (133 empty bands) on 4 vCPUs (AMD EPYC).", "Together these used 99 vCPU-minutes."]}}